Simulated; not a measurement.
{"series": "A molecule breaks one of a surface atom's bonds (the etchant: H₂O₂; the proton's relay: none; the surface: Si(100)-(2×1), with one H on each dimer atom; the site: 1; the bond: to *Si (a back bond); the atom's bonds to the solid: 3)", "what_changes": "the atom's end groups", "about": "These values are gathered from the members' own records, and the series may have further members that aren't given here. A pair of members is compared in the methods that have both. The methods disagree on it if two put it in opposite orders, each by more than any stated margin, and it's otherwise too close to tell if one is within that margin. Signs are counted likewise. A percentage is null where the mean size is within the margin. Agreement between methods doesn't show that they're right.", "quantities": [{"quantity": "the adsorption energy, in eV", "methods_and_checks": ["Plane-wave PAW DFT on slabs in the DFT code, with no zero-point terms. A learned potential proposed the structures, r²SCAN+rVV10 converged them, and any other method is a single point on those. Where 17 saddles from the same search were set against experiments, mostly for small molecules on silicon and metals, r²SCAN+rVV10's energy from the gas was off by 0.38 eV on average (70% of their mean size), and too low in 16. Against seven measured activation energies of eliminations from silanes, halodisilanes and germanes in the gas, r²SCAN+rVV10 with zero-point terms was off by 0.18 eV on average (8%), and missed our mark on the changes between like reactions (0.28 eV off, or about 100% of their mean size). On those molecules ωB97M-V (7%) and CCSD(T) (5%) met our marks. The highest step of one atom's removal didn't predict the measured activation energies of eight whole etches of Si and SiO₂, and missed our mark. Three of those, all by halogens or their atoms, had a stage for which no path to a stable product was found, and the other five were off by 0.8 eV on average (about 80%). RPBE has no dispersion term, so can put a state that dispersion binds, as it does a large adsorbed molecule, far too high. The methods' agreement is therefore also counted without it."], "members": [{"member": "F", "note": "Its own record lists a doubt. A search for the etchant's first reaction there has a record of its own.", "r²SCAN+rVV10": -0.4, "HSE06-D3(BJ)": -0.35, "rev-vdW-DF2": -0.35, "RPBE": 0.1, "ωB97M-V": -0.41}, {"member": "H", "note": "Its own record lists a doubt. A search for the etchant's first reaction there has a record of its own.", "r²SCAN+rVV10": -0.3, "HSE06-D3(BJ)": -0.27, "rev-vdW-DF2": -0.27, "RPBE": 0.14, "ωB97M-V": -0.3}], "agreement": {"margin": 0.03, "all methods but RPBE": {"on_each_member's_sign": {"agree": 2, "disagree": 0}, "on_each_pair's_order": {"agree": 1, "disagree": 0}}, "all methods": {"on_each_member's_sign": {"agree": 0, "disagree": 2}, "on_each_pair's_order": {"agree": 1, "disagree": 0}}, "HSE06-D3(BJ) against r²SCAN+rVV10": {"on_each_member's_sign": {"agree": 2, "disagree": 0}, "on_each_pair's_order": {"agree": 1, "disagree": 0}, "mean_difference": 0.04, "mean_absolute_difference_as_percent_of_the_mean_size": 11.4, "mean_absolute_difference_in_changes_between_members_as_percent_of_their_mean_size": 20.0}, "rev-vdW-DF2 against r²SCAN+rVV10": {"on_each_member's_sign": {"agree": 2, "disagree": 0}, "on_each_pair's_order": {"agree": 1, "disagree": 0}, "mean_difference": 0.04, "mean_absolute_difference_as_percent_of_the_mean_size": 11.4, "mean_absolute_difference_in_changes_between_members_as_percent_of_their_mean_size": 20.0}, "ωB97M-V against r²SCAN+rVV10": {"on_each_member's_sign": {"agree": 2, "disagree": 0}, "on_each_pair's_order": {"agree": 1, "disagree": 0}, "mean_difference": -0.005, "mean_absolute_difference_as_percent_of_the_mean_size": 1.4, "mean_absolute_difference_in_changes_between_members_as_percent_of_their_mean_size": 10.0}, "RPBE against r²SCAN+rVV10": {"on_each_member's_sign": {"agree": 0, "disagree": 2}, "on_each_pair's_order": {"agree": 1, "disagree": 0}, "mean_difference": 0.47, "mean_absolute_difference_as_percent_of_the_mean_size": 134.3, "mean_absolute_difference_in_changes_between_members_as_percent_of_their_mean_size": 60.0}}}, {"quantity": "the reaction energy, in eV", "methods_and_checks": ["Plane-wave PAW DFT on slabs in the DFT code, with no zero-point terms. A learned potential proposed the structures, r²SCAN+rVV10 converged them, and any other method is a single point on those. Where 17 saddles from the same search were set against experiments, mostly for small molecules on silicon and metals, r²SCAN+rVV10's energy from the gas was off by 0.38 eV on average (70% of their mean size), and too low in 16. Against seven measured activation energies of eliminations from silanes, halodisilanes and germanes in the gas, r²SCAN+rVV10 with zero-point terms was off by 0.18 eV on average (8%), and missed our mark on the changes between like reactions (0.28 eV off, or about 100% of their mean size). On those molecules ωB97M-V (7%) and CCSD(T) (5%) met our marks. The highest step of one atom's removal didn't predict the measured activation energies of eight whole etches of Si and SiO₂, and missed our mark. Three of those, all by halogens or their atoms, had a stage for which no path to a stable product was found, and the other five were off by 0.8 eV on average (about 80%). RPBE has no dispersion term, so can put a state that dispersion binds, as it does a large adsorbed molecule, far too high. The methods' agreement is therefore also counted without it."], "members": [{"member": "F", "note": "Its own record lists a doubt. A search for the etchant's first reaction there has a record of its own.", "r²SCAN+rVV10": -4.61, "HSE06-D3(BJ)": -4.38, "rev-vdW-DF2": -4.27, "RPBE": -3.45, "ωB97M-V": -4.74}, {"member": "H", "note": "Its own record lists a doubt. A search for the etchant's first reaction there has a record of its own.", "r²SCAN+rVV10": -4.17, "HSE06-D3(BJ)": -4.0, "rev-vdW-DF2": -3.87, "RPBE": -3.15, "ωB97M-V": -4.27}], "agreement": {"margin": 0.03, "all methods but RPBE": {"on_each_member's_sign": {"agree": 2, "disagree": 0}, "on_each_pair's_order": {"agree": 1, "disagree": 0}}, "all methods": {"on_each_member's_sign": {"agree": 2, "disagree": 0}, "on_each_pair's_order": {"agree": 1, "disagree": 0}}, "HSE06-D3(BJ) against r²SCAN+rVV10": {"on_each_member's_sign": {"agree": 2, "disagree": 0}, "on_each_pair's_order": {"agree": 1, "disagree": 0}, "mean_difference": 0.2, "mean_absolute_difference_as_percent_of_the_mean_size": 4.6, "mean_absolute_difference_in_changes_between_members_as_percent_of_their_mean_size": 13.6}, "rev-vdW-DF2 against r²SCAN+rVV10": {"on_each_member's_sign": {"agree": 2, "disagree": 0}, "on_each_pair's_order": {"agree": 1, "disagree": 0}, "mean_difference": 0.32, "mean_absolute_difference_as_percent_of_the_mean_size": 7.3, "mean_absolute_difference_in_changes_between_members_as_percent_of_their_mean_size": 9.1}, "ωB97M-V against r²SCAN+rVV10": {"on_each_member's_sign": {"agree": 2, "disagree": 0}, "on_each_pair's_order": {"agree": 1, "disagree": 0}, "mean_difference": -0.115, "mean_absolute_difference_as_percent_of_the_mean_size": 2.6, "mean_absolute_difference_in_changes_between_members_as_percent_of_their_mean_size": 6.8}, "RPBE against r²SCAN+rVV10": {"on_each_member's_sign": {"agree": 2, "disagree": 0}, "on_each_pair's_order": {"agree": 1, "disagree": 0}, "mean_difference": 1.09, "mean_absolute_difference_as_percent_of_the_mean_size": 24.8, "mean_absolute_difference_in_changes_between_members_as_percent_of_their_mean_size": 31.8}}}]}